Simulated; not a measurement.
{"formula": "Ba2FeSe3", "space_group": "Pnma", "property": "magnetic ground state among collinear orders", "method": {"name": "r²SCAN+rVV10", "program": "dft", "known_error": "On insulators without a U in our tests, it told rightly whether a magnet has a net moment or is an antiferromagnet in 124 of 135, missed measured ordered moments by 0.4 μB on average, and gave an order to 9 of 22 that really have none. Its competing phases and elements may have used any of our builds. Put on one zero, their energies agreed within 0.13 meV per atom in nine of ten, but about one magnetic run in fifty ended in another state."}, "notes": ["The moments are spins alone, and a site's is that within a sphere whose radius is about 0.4 of its atom's shortest bond.", "A label such as Se1 counts that element's sites, in the structure's order.", "r²SCAN's large moments can open a gap in a chalcogenide or pnictide of Fe, Co or Ni that is really a metal, as FeSe is, though a real gap may also be over twice as wide."], "caution": "Some of these results are doubtful; see the notes after them.", "structure": {"cell": {"a": 12.573, "b": 4.394, "c": 12.773}, "sites": [["Ba", "4c", 0.0108, 0.25, 0.1754], ["Ba", "4c", 0.1758, 0.25, 0.5198], ["Fe", "4c", 0.2561, 0.25, 0.802], ["Se", "4c", 0.1327, 0.25, 0.9478], ["Se", "4c", 0.2733, 0.25, 0.2127], ["Se", "4c", 0.4419, 0.25, 0.8613]], "relaxed_in": "r²SCAN+rVV10", "starting_structure": "a calculated one from the Open Quantum Materials Database"}, "values": {"magnetic_order": "antiferromagnetic", "kind_of_order_is_decided_in_this_method": true, "net_moment_μB_per_formula_unit": 0.0, "site_moments_μB": {"Fe": [3.26, -3.26], "Se1": [0.05, -0.05], "Se3": [0.05, -0.05]}, "list_of_orders": [{"order": "the ground state's order (spins opposed in all of the Fe–Fe pairs at 4.41 Å, none at 6.43 Å and half at 6.76 Å)", "energy_meV_per_magnetic_atom": -28}, {"order": "spins opposed in all of the Fe–Fe pairs at 4.41 Å, half at 6.43 Å and half at 6.76 Å", "energy_meV_per_magnetic_atom": -27}, {"order": "spins opposed in all of the Fe–Fe pairs at 4.41 Å, all at 6.43 Å and half at 6.76 Å", "energy_meV_per_magnetic_atom": -26}, {"order": "spins opposed in none of the Fe–Fe pairs at 4.41 Å, all at 6.43 Å and none at 6.76 Å", "energy_meV_per_magnetic_atom": -8.1}, {"order": "parallel spins", "energy_meV_per_magnetic_atom": 0}]}, "ground_state": {"method": "r²SCAN+rVV10", "program": "dft", "energy_above_hull_meV_per_atom": 15}, "notes_on_the_results": {"notes": ["By their coarse meshes of k-points, the list's energies can be several meV off.", "An estimate puts this formula's other structure higher. It rests on a stored DFT result in the DFT code's r²SCAN, shifted by a fit to the scale of the DFT code's r²SCAN+rVV10. Only the shift depends on a structure that a learned potential relaxed.", "Spins are opposed in all of the Fe–Fe pairs at 4.39 Å. The spins form (010) layers 2.2 Å apart, two up and two down.", "This is the lowest state found from 13 collinear starts. The list's distances and energies, per Fe, are from rougher runs with fewer k-points, on the structure relaxed from parallel spins. With the two compared states relaxed and with the full k-points, this state lies 31 meV per Fe below parallel spins. The list leaves out further states, from −7.8 up."]}}